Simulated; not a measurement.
{"formula": "TcRu", "space_group": "P-6m2", "property": "plasma frequency and Fermi velocity", "method": {"name": "r²SCAN", "program": "The DFT code and BoltzTraP2 26.3.1", "known_error": "In our tests on 28 metals, its plasma frequencies missed the measured ones by 13% in the median and were mostly too high, most of all in the magnets Fe and FeSn, at 1.7 and 2.6 times the measured."}, "notes": ["BoltzTraP2 interpolated the bands from 1254 irreducible k-points. The sums over the Fermi surface are at 300 K, without spin–orbit coupling. The plasma frequency is Drude's, unscreened. All electrons are taken to have one mean free path λ, which isn't calculated. Correlations that make electrons heavier are left out."], "structure": {"cell": {"a": 2.722, "c": 4.306}, "sites": [["Tc", "1a", 0, 0, 0], ["Ru", "1d", "1/3", "2/3", 0.5]], "relaxed_in": "r²SCAN", "starting_structure": "a calculated one from the Materials Project"}, "values": {"plasma_frequency_eV": 8.09, "rms_fermi_velocity_1e5_m_per_s": 6.48, "resistivity_times_mean_free_path_1e-16_ohm_m2": 5.05, "lowest_plasma_frequency_eV": 7.89, "highest_plasma_frequency_eV": 8.47, "resistivity_times_mean_free_path_along_best_axis_1e-16_ohm_m2": 4.48, "resistivity_times_mean_free_path_along_worst_axis_1e-16_ohm_m2": 5.39}, "ground_state": {"method": "r²SCAN", "program": "dft", "energy_above_hull_meV_per_atom": 15, "magnetic_order": "none"}, "notes_on_the_results": {"notes": ["The plasma frequency is 7.89 eV in the ab plane and 8.47 along c, with a root mean square of 8.09. On their own k-mesh, these sums have 0.82 states per eV and atom at the Fermi level.", "The resistivity times λ is 5.39 × 10⁻¹⁶ Ω m² in the ab plane and 4.48 along c, with a harmonic mean of 5.05.", "The remaining notes are on the crystal's structure and ground state.", "The crystal lies 15 meV per atom above another structure of this formula, one from OQMD in space group Pmma."]}, "run_times": {"this_property": ["r²SCAN single point with band energies, 5 runs (2 atoms, 1,764 k-points): from 5 s (bands at 198 k-points) to 8 s (bands at 320 k-points) on 4 vCPUs, summing to 32 s.", "BoltzTraP2, band interpolation and Boltzmann transport, 3 runs (2 atoms, 5 bands): from 8 s (198 irreducible k-points) to 16 s (1,254 irreducible k-points) on 4 vCPUs (AMD EPYC), summing to 33 s.", "Together these used 4.3 vCPU-minutes."]}}